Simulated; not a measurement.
{"formula": "LiNdTiO4", "space_group": "P4/nmm", "property": "lattice thermal conductivity", "of": {"temperature_K": 600}, "method": {"name": "the phonons' Boltzmann equation with three-phonon, four-phonon and isotope scattering, and wave-like tunnelling between branches, on forces from r²SCAN", "program": "Our DFT code, phono3py 4.13 and FourPhonon 1.3, with our own scripts for the force constants", "known_error": "In our test of r²SCAN near 300 K on 7 crystals with such strongly damped phonons, it was typically a factor of 1.4 from the measured value, and mostly too low."}, "notes": ["The crystal is taken as perfectly ordered, and any mixing of its elements on one kind of site, as in a solid solution, would usually lower the conductivity, and greatly if their masses differ widely.", "The conductivity is a mean over directions, for the perfect lattice as it is at 0 K, whether or not that survives to this temperature.", "The force constants were fitted to the forces in 72 randomly displaced supercells, with Born charges found by perturbation theory in our DFT code with r²SCAN.", "The strongest bonds set the cubic forces' share, which says little of a loosely held atom.", "The carriers' medians are weighted by the heat that each mode carries, and that of the free path needn't be the product of the other two. These medians follow whichever modes still carry the heat, so more scattering can raise them.", "Branches are counted from the lowest at each wavevector.", "The phonons' mesh has 507 wavevectors, and a listed mode's share of the heat is that of all its equivalent wavevectors together. The modes nearest Γ also stand for the longer waves that the mesh misses, so their shares, and those of the lowest frequencies, depend on the mesh. The four-phonon rates are sampled at random, so the lifetime and share of a mode that is scattered mostly that way can be far off.", "Tunnelling between branches is in the conductivity, and is left out of the shares of the heat and of the medians.", "The 4f levels of Nd, which scatter phonons and hold heat in a real crystal, are left out.", "An element's sites are numbered in the order in which the structure lists them.", "Wavevectors q are in the reciprocal axes of the conventional cell.", "Our tests of these vibrations against measurement had no crystal with a partly filled 4f shell in the core.", "The remaining notes are on the crystal's structure and ground state.", "Nd is calculated as trivalent, with its 4f electrons held in the core, so their moment and levels are left out. Its PAW file is pslibrary's, regenerated with an added f projector that was set by agreement with VASP.", "The gap in r²SCAN is usually too narrow, but the 4f levels that are left out, above all Pr's and Tb's, can really lie inside a wide gap, and make the real one narrower still."], "caution": "Some of these results are doubtful; see the notes after them.", "values": {"conductivity_W_per_m_K": 3.4, "conductivity_by_axis_W_per_m_K": {"a": 3.7, "b": 3.7, "c": 2.6}, "isotopically_pure_conductivity_W_per_m_K": 3.4, "conductivity_in_100_nm_grains_W_per_m_K": 2.9, "conductivity_by_axis_within_one_100_nm_grain_W_per_m_K": {"a": 3.2, "b": 3.2, "c": 2.2}, "frequency_below_which_heat_is_carried_in_100_nm_grains_cm-1": {"50%": 142, "90%": 443}, "percent_of_heat_by_the_lowest_three_branches_in_100_nm_grains": 41, "lattice_thermal_diffusivity_mm2_per_s": 1.0, "isochoric_heat_capacity_MJ_per_m3_K": 3.21, "heat_carriers": {"median_free_path_nm": 3.5, "median_speed_km_per_s": 3.2, "median_lifetime_ps": 1.4, "percent_of_heat_capacity_that_carries_half_the_heat": 1.5}, "frequency_below_which_heat_is_carried_cm-1": {"50%": 82, "90%": 417}, "percent_of_heat_by_frequency_cm-1": {"0 to 100": 53, "100 to 200": 12, "200 to 300": 12, "300 to 400": 11, "400 to 500": 6, "500 to 600": 2, "over 600": 4}, "percent_of_heat_by_branch": {"1": 23, "2": 17, "3": 11, "4": 2, "5": 4, "6": 1, "7 to 42": 41}, "modes_that_carry_the_most_heat": [{"branch": 1, "at": "q = (1/13, 0, 0)", "equivalent_wavevectors": 4, "frequency_cm-1": 27, "speed_km_per_s": 3.9, "lifetime_ps": 47, "percent_of_heat": 9.5}, {"branch": 3, "at": "q = (1/13, 0, 0)", "equivalent_wavevectors": 4, "frequency_cm-1": 46, "speed_km_per_s": 6.2, "lifetime_ps": 8.2, "percent_of_heat": 4.0}, {"branch": 2, "at": "q = (1/13, 0, 1/3)", "equivalent_wavevectors": 8, "frequency_cm-1": 43, "speed_km_per_s": 3.2, "lifetime_ps": 10, "percent_of_heat": 3.1}, {"branch": 2, "at": "q = (1/13, 1/13, 0)", "equivalent_wavevectors": 4, "frequency_cm-1": 38, "speed_km_per_s": 3.9, "lifetime_ps": 16, "percent_of_heat": 2.9}, {"branch": 2, "at": "q = (0, 0, 1/3)", "equivalent_wavevectors": 2, "frequency_cm-1": 33, "speed_km_per_s": 3.1, "lifetime_ps": 28, "percent_of_heat": 2.7}, {"branch": 1, "at": "q = (0, 0, 1/3)", "equivalent_wavevectors": 2, "frequency_cm-1": 33, "speed_km_per_s": 3.1, "lifetime_ps": 28, "percent_of_heat": 2.7}, {"branch": 1, "at": "q = (2/13, 1/13, 1/3)", "equivalent_wavevectors": 16, "frequency_cm-1": 49, "speed_km_per_s": 3.4, "lifetime_ps": 5.3, "percent_of_heat": 2.5}, {"branch": 1, "at": "q = (1/13, 1/13, 0)", "equivalent_wavevectors": 4, "frequency_cm-1": 37, "speed_km_per_s": 3.5, "lifetime_ps": 15, "percent_of_heat": 2.2}], "heat_capacity_weighted_anharmonic_linewidth_percent_of_frequency": 7.9, "that_linewidth_without_four_phonon_scattering_percent": 4.9, "cubic_forces_at_classical_thermal_displacements_percent_of_harmonic": 20, "four_phonon_percent_of_heat_carrying_phonons_scattering": 20, "tunnelling_percent_of_conductivity": 30}, "structure": {"origin_choice": 2, "cell": {"a": 3.712, "c": 12.152}, "sites": [["Li", "2a", 0.75, 0.25, 0], ["Nd", "2c", 0.25, 0.25, 0.3833], ["Ti", "2c", 0.25, 0.25, 0.7925], ["O", "2c", 0.25, 0.25, 0.576], ["O", "2c", 0.25, 0.25, 0.939], ["O", "4f", 0.75, 0.25, 0.2485]], "relaxed_in": "r²SCAN", "starting_structure": "a calculated one from the Materials Project"}, "ground_state": {"method": "r²SCAN", "program": "our DFT code", "energy_above_hull_meV_per_atom": 14, "magnetic_order_without_4f_moments": "none"}, "notes_on_the_results": {"notes": ["The conductivity would be 20% higher without four-phonon scattering, and unchanged in the relaxation-time approximation.", "Our own correction for the longest sound waves, which phono3py's mesh samples poorly, gives 9% of the conductivity.", "The grains' walls are taken to scatter every phonon. The conductivity in grains includes 1.00 W/(m K) of tunnelling, which was calculated again with the walls' scattering added to the modes' widths. The values by axis within one grain include tunnelling.", "Tunnelling isn't calculated again for the mean values without four-phonon scattering and with one isotope of each element, but is held at 0.99 W/(m K).", "By the fitted force constants, the lowest optical mode at Γ is 73 cm⁻¹, moving the atoms mostly perpendicular to c, with 79% of its kinetic energy on Nd, 11% on O (10% on O3) and 10% on Ti; and the lowest mode of the waves that double the cell, at Z, is 42 cm⁻¹, moving the atoms mostly perpendicular to c, with 70% of its kinetic energy on Nd, 18% on O (12% on O3) and 12% on Ti. A mode can be low because its atoms are heavy, so these shares needn't show which atom is held most loosely.", "At 600 K its phonons are strongly damped. Heat then also shifts their frequencies, which is left out, and can change the value by a third or more.", "A separate calculation of its harmonic spectrum, by frozen waves, found no imaginary mode at its own wavevectors."]}, "run_times": {"this_property": ["Drawing of randomly displaced supercells: 1 s on 4 vCPUs (AMD EPYC).", "Our DFT code, r²SCAN single point, 66 runs: from 13 s (42 atoms, 6 k-points) to 31 s (70 atoms, 4 k-points) on 4 vCPUs (AMD EPYC), summing to 22 min.", "Our DFT code, r²SCAN single point, 10 runs: from 9 s (42 atoms, 16 k-points) to 16 s (70 atoms, 10 k-points) on 16 vCPUs, summing to 1.9 min.", "Our DFT code, r²SCAN DFPT permittivity and Born charges with their ground state (14 atoms, 100 k-points, 400-point k-mesh for the field's response in a reduced basis, 784-point k-mesh for the sum of the electric susceptibility): 73 s on 16 vCPUs (AMD EPYC).", "phono3py and FourPhonon, phonon Boltzmann transport with three-phonon scattering and randomly sampled four-phonon processes, after a fit of force constants to given forces (14 atoms, 507 three-phonon q-points): 2.6 min on 16 vCPUs (AMD EPYC).", "Together these used 3.0 vCPU-hours."]}}